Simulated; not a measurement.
{"formula": "C11H9ClN2O2", "space_group": "P-1", "property": "orbital make-up of the electronic states", "method": {"name": "r²SCAN+rVV10, with Löwdin's projections of the states", "program": "our DFT code", "known_error": "In our tests on 61 crystals, our DFT code and VASP agreed within 0.05 eV on a centre and 1 point on a share nine times in ten, but another choice of orbitals often changes a share by 10 to 60% of itself, and typically moves a centre by 0.1 eV, or by 0.3 for an early metal's d and 0.7 for a metal's p."}, "notes": ["Our DFT code projects the states on free atoms' orbitals, made orthogonal by Löwdin's method, and our own script averages over energy, so counts and shares are approximate.", "A shell's centre is the mean energy of the middle 80% of its filled states, over all its element's atoms, and its marks are the means around their 10% and 90% points. Its count includes its share of the bonds, so a formally empty shell has one too.", "Energies are from the valence-band top, and states are counted down to −12 eV. A shell may have gaps between its marks, so its centre is a mean and needn't be a level. Weight in a distant band can pull a mark far out, and the centre too.", "The shares of the highest filled and the lowest empty state are means over any states that are degenerate with them. Those within 0.3 eV can differ, since a flatter band nearby can outweigh that state.", "The rest of the states lies in shells that aren't named, such as most elements' outer s, or in no orbital, as between the atoms.", "The remaining notes are on the crystal's structure and ground state.", "In a crystal of molecules, the gap in r²SCAN+rVV10 was typically 35 to 45% narrower than by G₀W₀ in our tests."], "caution": "Some of these results are doubtful; see the notes after them.", "structure": {"cell": {"a": 5.237, "b": 9.996, "c": 10.848, "alpha": 102.78, "beta": 104.35, "gamma": 105.02}, "sites": [["C", "2i", 0.0335, 0.0594, 0.2914], ["C", "2i", 0.0537, 0.4497, 0.6671], ["C", "2i", 0.0557, 0.692, 0.4183], ["C", "2i", 0.0586, 0.4932, 0.2278], ["C", "2i", 0.0674, 0.2645, 0.4783], ["C", "2i", 0.07, 0.1573, 0.8876], ["C", "2i", 0.1384, 0.0828, 0.7843], ["C", "2i", 0.1653, 0.9035, 0.0806], ["C", "2i", 0.2697, 0.1243, 0.2601], ["C", "2i", 0.2894, 0.7896, 0.4073], ["C", "2i", 0.3312, 0.0453, 0.1556], ["H", "2i", 0.1127, 0.5633, 0.8661], ["H", "2i", 0.1517, 0.4137, 0.2559], ["H", "2i", 0.2149, 0.9409, 0.5897], ["H", "2i", 0.2155, 0.5784, 0.2134], ["H", "2i", 0.2136, 0.8425, -0.001], ["H", "2i", 0.3222, 0.1336, 0.7614], ["H", "2i", 0.3168, 0.4896, 0.5794], ["H", "2i", 0.4044, 0.2337, 0.3164], ["H", "2i", 0.5155, 0.0966, 0.1327], ["O", "2i", 0.2708, 0.3556, 0.4686], ["O", "2i", 0.2674, 0.5442, 0.6573], ["N", "2i", 0.0485, 0.8738, 0.6041], ["N", "2i", 0.4834, 0.8723, 0.4011], ["Cl", "2i", 0.2932, 0.3328, 0.981]], "relaxed_in": "r²SCAN+rVV10", "starting_structure": "a measured one from the Crystallography Open Database"}, "values": {"filled_shells": {"C 2p": {"electrons_per_atom": 2.7, "centre_eV": -5.1, "lower_mark_eV": -9.6, "upper_mark_eV": -1.0}, "H 1s": {"electrons_per_atom": 0.6, "centre_eV": -6.03, "lower_mark_eV": -10.1, "upper_mark_eV": -3.5}, "O 2p": {"electrons_per_atom": 4.6, "centre_eV": -4.51, "lower_mark_eV": -9.1, "upper_mark_eV": -1.2}, "N 2p": {"electrons_per_atom": 3.6, "centre_eV": -4.56, "lower_mark_eV": -9.8, "upper_mark_eV": -1.1}, "Cl 3p": {"electrons_per_atom": 5.1, "centre_eV": -3.25, "lower_mark_eV": -6.4, "upper_mark_eV": -1.6}}, "shares_within_0.3_eV_of_the_valence_band_top_percent": {"C 2p": 68, "N 2p": 21, "O 2p": 7, "Cl 3p": 3, "H 1s": 1, "the rest": 1}, "shares_within_0.3_eV_of_the_conduction_band_bottom_percent": {"C 2p": 69, "O 2p": 17, "N 2p": 5, "H 1s": 5, "the rest": 4}, "shares_of_the_highest_filled_state_percent": {"C 2p": 70, "N 2p": 19, "O 2p": 7, "Cl 3p": 2, "H 1s": 1, "the rest": 1}, "shares_of_the_lowest_empty_state_percent": {"C 2p": 70, "O 2p": 15, "H 1s": 5, "N 2p": 5, "the rest": 5}}, "ground_state": {"method": "r²SCAN+rVV10", "program": "our DFT code", "energy_above_hull_meV_per_atom": 276, "magnetic_order": "none"}, "notes_on_the_results": {"notes": ["What a shell has below the lowest energy that is counted, as in the 2s bands of N, O and F, is left out, so its count can be short. That limit may run through a band here, so the marks and centres of H 1s may depend on it.", "The remaining notes are on the crystal's structure and ground state.", "Its volume ends 6% smaller than in the measured structure from which it began. The calculation leaves out thermal and zero-point expansion."]}, "run_times": {"this_property": ["Our DFT code, r²SCAN+rVV10 single point with density of states (50 atoms, 45 k-points, 396-point k-mesh for the density of states): 1.9 min on 16 vCPUs (AMD EPYC)."]}}